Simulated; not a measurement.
{"formula": "KLaTiS4", "space_group": "P2_1/m", "property": "spin–orbit splittings at the band edges", "method": {"name": "r²SCAN with spin–orbit coupling", "program": "dft", "known_error": "In our tests on 11 semiconductors with no atom heavier than tellurium, r²SCAN's split-off energies were typically 5% under the measured ones (in Carrier and Wei, arXiv:cond-mat/0403409), while its gaps are usually too narrow, and its spin splittings have had only one test against measurement (Sakano et al., arXiv:1205.3005)."}, "notes": ["The bands, and so the gap, were made self-consistent with spin–orbit coupling, with no atom moved.", "The crystal has an inversion, which with time reversal keeps every level twofold, so no band's spins are split.", "Coordinates of k are in the reciprocal axes of the conventional cell.", "The remaining notes are on the crystal's structure and ground state.", "The gap in r²SCAN+rVV10 is typically 20 to 30% too narrow, by our tests."], "structure": {"cell": {"a": 6.846, "b": 6.632, "c": 8.636, "beta": 107.99}, "sites": [["K", "2e", 0.2227, 0.25, 0.4337], ["La", "2e", 0.2706, 0.25, 0.9451], ["Ti", "2e", 0.7177, 0.25, 0.8097], ["S", "2e", 0.9132, 0.25, 0.0706], ["S", "2e", 0.9218, 0.25, 0.6515], ["S", "4f", 0.5055, 0.0077, 0.226]], "relaxed_in": "r²SCAN+rVV10", "starting_structure": "a calculated one from the Alexandria database"}, "values": {"r²SCAN_gap_without_the_coupling_eV": 2.43, "r²SCAN_gap_with_the_coupling_eV": 2.43, "valence_top_at": "near k = (0.33, 0, 0.25)", "conduction_bottom_at": "near k = (0.29, 0, 0)", "valence_spin_splitting_meV": 0, "valence_spin_splitting_coefficient_α_eV_Å": 0, "conduction_spin_splitting_meV": 0, "conduction_spin_splitting_coefficient_α_eV_Å": 0}, "ground_state": {"method": "r²SCAN+rVV10", "program": "dft", "energy_above_hull_meV_per_atom": 21, "magnetic_order": "none"}, "notes_on_the_results": {"notes": ["Without the coupling, neither edge is a threefold level that lies clear of the other bands, so no split-off energy is given."]}, "run_times": {"this_property": ["r²SCAN single point, 2 runs (14 atoms): 14 s (24 k-points) and 22 s (96 k-points) on 4 vCPUs (Intel Xeon).", "r²SCAN single point with band energies, 2 runs (14 atoms, 24 k-points): 11 s (bands at 86 k-points) and 38 s (bands at 59 k-points) on 16 vCPUs (Intel Xeon).", "r²SCAN single point with band energies (14 atoms, 24 k-points, bands at 20 k-points): 14 s on 4 vCPUs (Intel Xeon).", "r²SCAN+SOC single point with band energies (14 atoms, 24 k-points, with a search for the band edges over many further k-points): 24 s on 16 vCPUs (Intel Xeon).", "Together these used 23 vCPU-minutes."]}}